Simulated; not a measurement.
{"formula": "Ba2NiWO6", "space_group": "Fm-3m", "property": "relaxed structure and ground state", "method": {"name": "r²SCAN", "program": "dft", "spin_orbit_shift_from": {"band gap": "r²SCAN+SOC", "formation energy": "r²SCAN+SOC"}, "in_general": "The crystal is relaxed with density functional theory in a plane-wave PAW code, using r²SCAN, a meta-GGA functional, with spin. DFT starts from a learned potential's guess (PET-MAD or PET-OMat) where that lies near the starting structure, and from the starting structure too where the guess goes far. A few collinear magnetic orders are tried wherever a moment survives, and the relaxation keeps the starting symmetry unless such an order lowers it. All this is at 0 K, for perfectly ordered crystals, without zero-point energy, spin–orbit coupling, a Hubbard U or long-range dispersion forces."}, "structure": {"cell": {"a": 8.07}, "sites": [["Ba", "8c", 0.25, 0.25, 0.25], ["Ni", "4a", 0, 0, 0], ["W", "4b", 0.5, 0.5, 0.5], ["O", "24e", 0.2609, 0, 0]], "relaxed_in": "r²SCAN", "starting_structure": "a measured one from the Crystallography Open Database", "before_relaxation": {"space_group": "Fm-3m", "cell": {"a": 8.064}, "sites": [["Ba", "8c", 0.25, 0.25, 0.25], ["Ni", "4a", 0, 0, 0], ["W", "4b", 0.5, 0.5, 0.5], ["O", "24e", 0.253, 0, 0]]}}, "values": {"volume_Å3_per_atom": 13.14, "density_g_per_cm3": 7.75, "formation_energy_eV_per_atom": -2.624, "cohesive_energy_eV_per_atom": 6.0, "band_gap_eV": 3.03, "least_direct_gap_eV": 3.06, "formation_energy_with_spin_orbit_eV_per_atom": -2.618, "band_gap_with_spin_orbit_eV": 2.98, "magnetic_order": "antiferromagnetic", "net_spin_moment_μB_per_formula_unit": 0.0, "largest_atomic_spin_moment_μB": 1.68}, "measured": ["Measured at an unlisted temperature: a = 8.064 Å (Nomura and Kawakubo, Journal of the Physical Society of Japan 17, 1771, 1962; COD 1541639). The relaxed volume is 0.2% larger. In the measured cell, the relaxed fractional coordinates put every atom within 0.07 Å of its measured place. One Ni atom's 6 nearest O in the measured crystal lie at a mean of 2.04 Å, and in the relaxed one the same atoms lie at a mean of 2.11 Å. One W atom's 6 nearest O in the measured crystal lie at a mean of 1.99 Å, and in the relaxed one the same atoms lie at a mean of 1.93 Å. Either the calculation or the measurement may be at fault, since published coordinates are often much less sure than the cell."], "notes_on_the_results": {"notes": ["Relaxed Ba₂NiWO₆: space group Fm-3m, 10 atoms in the primitive cell, 13.14 Å³ per atom, 7.75 g/cm³", "Neighbours: Ba has 12 O at 2.85 Å [BaO₁₂ cuboctahedron]. Ni has 6 O at 2.11 Å [NiO₆ octahedron]. W has 6 O at 1.93 Å [WO₆ octahedron]. O has 1 W at 1.93 Å, 1 Ni at 2.11 Å (W–O–Ni 180°) and 4 Ba at 2.85 Å. The shortest Ba–Ni distance is 3.49 Å and Ba–W 3.49 Å.", "Formation energy: −2.624 eV per atom, from bcc Ba (space group Im-3m), ferromagnetic fcc Ni (space group Fm-3m), bcc W (space group Im-3m) and O₂ molecules.", "Magnetism: antiferromagnetic, with no net moment. Spins are opposed in half of the Ni–Ni pairs at 5.71 Å and in all at 8.07 Å. The spins form alternating (111) layers, 4.7 Å apart. The moments within atomic spheres, whose radii are about 0.4 of each atom's shortest bond and so grow with it, are Ni ±1.68, O ±0.04 μB.", "This is the lowest state found from four collinear starts. On the structure relaxed from parallel spins, rougher runs with fewer k-points give the states these energies in meV per Ni, by the share of Ni–Ni pairs that are opposed: this order (half at 5.71 Å), −21; 2/3 at 5.71 Å, −1.1; parallel, 0; no moments, +1665. With the full k-points, and relaxed only where that promised a gain, this state lies 21 meV per Ni below parallel spins. Relaxing this order promised next to no gain, so its structure is the one to which the parallel start relaxed. In the list, the state at +1665 is a metal.", "Band gap (r²SCAN): 3.03 eV, indirect. The least direct gap is 3.06 eV. That is in the zone of the magnetic cell, which is twice as large as the crystal's primitive cell and folds its bands.", "Band gap in r²SCAN, with spin–orbit coupling: 2.98 eV, against 3.03 eV without it.", "Spin moments in μB with the coupling (and without it, on the same k-mesh), given without their signs, and started from the ground state's own along c: Ni 1.68 (1.68). Orbital moments aren't counted.", "In r²SCAN the coupling raises the formation energy by 0.006 eV per atom, to −2.618."]}, "run_times": {"this_calculation": ["r²SCAN single point, 8 runs: from 4 s (10 atoms, 4×4×4 k-mesh, light settings) to 19 s (10 atoms, 8×8×8 k-mesh, spin-polarised) on 4 vCPUs, summing to 77 s.", "r²SCAN single point (20 atoms, 256 k-points, spin-polarised): 21 s on 16 vCPUs (AMD EPYC).", "r²SCAN relaxation (10 atoms, 4×4×4 k-mesh, spin-polarised, 5 steps): 16 s on 4 vCPUs (Intel Xeon).", "r²SCAN single point with band energies, 3 runs (20 atoms, 256 k-points, spin-polarised): from 13 s (bands at 11 k-points) to 17 s (bands at 47 k-points) on 16 vCPUs (AMD EPYC), summing to 45 s.", "r²SCAN+SOC single point with band energies (20 atoms, 36 k-points, bands at 10 k-points): 48 s on 16 vCPUs (AMD EPYC).", "Together these used 37 vCPU-minutes."]}}